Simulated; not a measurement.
{"material": "amorphous Ge₁₅P₁₅Se₃₅Te₃₅", "nominal_atomic_percent": {"Ge": 15.0, "P": 15.0, "Se": 35.0, "Te": 35.0}, "how_its_cells_were_made": "A learned potential (a NEP) cooled 6 melts of about 100 atoms (starting temperature 1200 K) at 0.7 K/ps, under 0.3 GPa, and another, PET-MAD, annealed them. VASP, in r²SCAN+rVV10 without spin, then relaxed each glass's atoms and volume at 0 K. The melts were cooled under a load, which was chosen to bring six trial glasses near their measured densities. So fast a quench leaves more disorder than a real glass has, and the composition may really crystallise or unmix.", "cell": "Number 6 of 6. One cell's values scatter about the glass's.", "atoms_in_the_cell": {"Ge": 15, "P": 16, "Se": 36, "Te": 36}, "structure": {"method": "A learned potential's quench, last relaxed in r²SCAN+rVV10 by our DFT code.", "cubic_cell_side_angstrom": 14.835, "positions_angstrom": {"Ge": [[6.44, 5.61, 4.27], [2.4, 6.36, 8.81], [11.34, 9.68, 13.4], [2.14, 9.77, 6.45], [0.08, 5.33, 10.62], [4.42, 0.78, 7.04], [5.89, 10.68, 12.6], [11.39, 1.57, 7.9], [3.27, 8.3, 14.43], [4.96, 14.43, 3.61], [1.81, 5.03, 13.89], [10.51, 8.67, 8.78], [11.41, 13.25, 5.72], [5.05, 12.07, 6.58], [5.1, 4.25, 7.29]], "P": [[4.71, 13.93, 11.9], [7.17, 8.97, 4.42], [13.55, 3.34, 5.93], [14.17, 10.65, 5.57], [7.82, 12.2, 4.67], [0.02, 14.28, 5.01], [4.26, 1.07, 14.5], [8.99, 10.3, 4.26], [10.14, 7.18, 0.48], [11.2, 6.05, 2.08], [0.58, 12.43, 6.05], [5.07, 1.3, 12.34], [4.38, 13.71, 14.13], [8.8, 11.35, 10.74], [3.12, 2.24, 11.83], [9.38, 9.57, 11.97]], "Se": [[7.91, 9.42, 13.58], [6.71, 14.7, 1.96], [4.61, 6.68, 0.75], [4.48, 9.89, 7.28], [10.21, 11.05, 9.01], [11.94, 10.95, 6.06], [11.69, 7.32, 13.68], [6.02, 0.85, 5.31], [1.24, 4.28, 8.83], [6.19, 12.94, 0.45], [7.23, 4.42, 6.2], [11.42, 2.54, 5.72], [4.34, 12.22, 4.31], [2.51, 13.74, 11.33], [9.42, 13.78, 4.51], [8.21, 7.1, 3.54], [12.77, 14.17, 4.04], [11.54, 14.04, 7.96], [6.11, 3.89, 2.63], [1.81, 3.78, 1.04], [2.11, 1.27, 13.71], [3.25, 4.05, 5.75], [0.19, 3.86, 12.52], [14.72, 12.72, 8.21], [5.27, 2.31, 8.66], [3.98, 13.54, 8.11], [6.71, 10.71, 10.22], [4.53, 6.83, 4.79], [7.39, 12.24, 6.91], [12.93, 5.06, 1.04], [9.7, 7.55, 6.89], [14.44, 10.59, 3.36], [13.36, 2.21, 9.07], [9.31, 7.76, 10.67], [1.44, 7.3, 10.81], [1.61, 7.4, 6.83]], "Te": [[0.81, 7.45, 14.35], [9.12, 2.38, 8.89], [2.85, 11.16, 10.93], [8.43, 2.87, 3.2], [9.07, 4.27, 12.06], [14.48, 7.0, 4.17], [0.89, 10.47, 8.98], [12.6, 2.75, 2.1], [14.44, 10.46, 14.8], [12.44, 1.28, 11.27], [8.58, 10.66, 1.8], [2.87, 0.7, 2.45], [12.3, 8.26, 3.01], [12.22, 14.53, 14.26], [8.07, 0.03, 9.83], [13.45, 10.6, 12.22], [14.78, 2.85, 3.78], [2.15, 1.78, 6.4], [12.65, 5.67, 5.65], [10.7, 13.02, 12.46], [4.98, 6.2, 9.02], [2.2, 12.23, 14.54], [4.53, 8.37, 12.15], [10.27, 14.64, 1.32], [7.28, 8.41, 6.89], [3.19, 5.61, 2.6], [13.02, 8.09, 8.67], [11.32, 10.76, 1.04], [8.47, 5.39, 14.53], [1.02, 13.48, 2.83], [8.55, 14.81, 12.49], [3.51, 10.34, 1.18], [9.4, 2.47, 0.63], [12.38, 5.8, 10.31], [4.12, 4.36, 12.76], [11.8, 3.69, 12.53]]}}, "density": {"method": "The volume that VASP's r²SCAN+rVV10 gave after the learned potential's quench.", "known_error": "It was about 4% under the measured density in 32 chalcogenide glasses and films.", "g_per_cm3": 4.59}, "thermal_conductivity": {"method": "Calculated by the harmonic theory of Allen and Feldman, in r²SCAN+rVV10 without spin, by our plane-wave PAW DFT code. That relaxed the cell's atoms again at its volume, to 0.003 eV/Å, and found its force constants by perturbation theory, at 300 eV and Γ. They were interpolated to 4×4×4 wavevectors. The long-ranged forces of the Born charges are left out in this cell, where the filled and empty levels at that k-point, which may be a defect's, lie within 0.5 eV, and the levels there are smeared by 0.05 eV. A mode's diffusivity sums its couplings to the others by the heat flux, and we gave that sum's delta function a Gaussian's standard deviation of 0.34 meV, which is four spacings of the lower half of the modes. The modes have Bose–Einstein statistics, and the structure is frozen at every temperature. Anharmonicity, the long free paths of sound waves, any electrons' heat and a film's interfaces are left out.", "known_error": "It usually reads low, and it failed its check on changes. For about 35 chalcogenide glasses and films at room temperature, it gave a median of about 0.75 of the measured value, and 0.6 to 1.15 for eight in ten. Most bulk selenides read about 0.7, as did Ge₂Sb₂Te₅, the best-measured film, while one laboratory's films and two Te-rich glasses mostly read high. It followed the changes among bulk Ge–Ga–Se glasses, but among like tellurides it did worse than assuming none. Other temperatures are unchecked, and many such glasses soften or crystallise below 600 K.", "cautions": ["Some of these results are doubtful; see the notes after them."], "at_300_k_w_per_m_k": 0.128, "along_x_y_and_z_at_300_k_w_per_m_k": [0.107, 0.144, 0.131], "by_temperature_w_per_m_k": {"100 K": 0.12, "150 K": 0.125, "200 K": 0.126, "250 K": 0.127, "300 K": 0.128, "400 K": 0.128, "500 K": 0.128, "600 K": 0.128}, "notes_on_the_results": {"cautions": ["In this cell, some interpolated modes away from Γ are imaginary, and are left out."]}}, "run_times": ["r²SCAN+rVV10 relaxation, perturbation theory and Allen–Feldman sums in our DFT code (103 atoms): 2,604 s on 16 vCPUs (AMD EPYC)."]}